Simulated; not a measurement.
{"formula": "MgGa8", "space_group": "I4/mmm", "property": "electric field gradients and quadrupole couplings", "method": {"name": "r²SCAN", "program": "dft", "known_error": "In our tests on 74 crystals, 83 quadrupole couplings of various elements lay typically 10% from the measured ones, and within 25% four times in five, though small ones can be far off."}, "notes": ["The gradients are for atoms at rest. Vzz is the tensor's principal value of largest size. A coupling is the size of eQVzz/h, for the isotope's tabulated quadrupole moment Q (Stone, IAEA, INDC(NDS)-0833, 2021). A site's number counts its element's sites in the structure's order."], "caution": "Some of these results are doubtful; see the notes after them.", "values": {"sites": {"Mg": {"Vzz_1e21_V_per_m2": 0.1, "asymmetry": 0.0, "isotope": "25Mg", "quadrupole_coupling_size_MHz": 0.473, "highest_NQR_line_MHz": 0.142}, "Ga1": {"Vzz_1e21_V_per_m2": 2.03, "asymmetry": 0.5, "Vzz_axis": "at right angles to c", "isotope": "69Ga", "quadrupole_coupling_size_MHz": 8.38, "highest_NQR_line_MHz": 4.36}, "Ga2": {"Vzz_1e21_V_per_m2": -0.79, "asymmetry": 0.66, "Vzz_axis": "at right angles to c (along its bonds to Ga and Mg)", "isotope": "69Ga", "quadrupole_coupling_size_MHz": 3.27, "highest_NQR_line_MHz": 1.75}}}, "structure": {"cell": {"a": 8.966, "c": 4.011}, "sites": [["Mg", "2a", 0, 0, 0], ["Ga", "8h", 0.3302, 0.3302, 0], ["Ga", "8i", 0.3343, 0, 0]], "relaxed_in": "r²SCAN", "starting_structure": "a calculated one from the Alexandria database"}, "ground_state": {"method": "r²SCAN", "program": "dft", "energy_above_hull_meV_per_atom": 119, "magnetic_order": "none"}, "notes_on_the_results": {"notes": ["At Ga2, a coarser mesh of k-points changes the gradient by 9%.", "By Löwdin's projections, Ga1's p orbital along the axis of Vzz holds 0.59 electrons, and the two across it 0.68 each on average; Ga2's p orbital along the axis of Vzz holds 0.67 electrons, and the two across it 0.60 each on average. These counts move charge from anions to cations, so they compare only between sites with like neighbours, and to about 0.03 electron. In our tests an imbalance of under 0.2 electron followed the gradient poorly.", "At Mg, a coarser mesh of k-points may change the gradient by up to a quarter, or by 0.04 × 10²¹ V/m² where it is small.", "The remaining notes are on the crystal's structure and ground state.", "The crystal's relaxation moved far from the starting structure."]}, "run_times": {"this_property": ["r²SCAN single point with electric field gradients (9 atoms, 2,560 k-points): 12 s on 16 vCPUs (AMD EPYC).", "r²SCAN single point with electric field gradients (9 atoms, 1,296 k-points): 26 s on 4 vCPUs (AMD EPYC).", "r²SCAN single point (9 atoms, 648 k-points): 22 s on 4 vCPUs (AMD EPYC).", "Together these used 6.4 vCPU-minutes."]}}